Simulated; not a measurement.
{"material": "amorphous Al₀.₅Ba₀.₅O₀.₇₆N₀.₃₃ on GaN", "family": "amorphous insulators on GaN and silicon carbide", "design": {"channel": "GaN", "host": "Ba", "guest": "Al", "share": 0.5, "nitrogen": 0.3}, "what": "one cell of amorphous Al₀.₅Ba₀.₅O₀.₇₆N₀.₃₃", "formula": "Al26Ba26N18O38", "method": "Quenched from the melt with the learned potential PET-MAD, which also gave the vibrations, and relaxed with its cell in r²SCAN (our DFT code). The gap with vibrations is from one snapshot, so its difference from the gap at rest is noisy. A gap is at Γ. It passes over one filled level for every 20 anions, and up to as many empty ones that are spread over fewer than ten atoms. The optical permittivity is from r²SCAN in VASP.", "check_against_measurements": {"summary": "Barriers for holes were compared with 18 photoemission values from three groups, mostly of simple oxides on GaN. A change of insulator within one group's values was 0.63 eV off, against 1.03 eV for predicting no change, but among the metal oxides alone it was hardly better than predicting no change. Barriers for electrons failed the same check (1.6 eV off, no better than no change), and oxynitrides, the interface's own dipole and the other properties are unchecked.", "properties": {"barrier for holes": {"bar": "missed, with an error in a change of 0.63 eV, where 0.5 was allowed and predicting no change gives 1.03", "least_change_taken_as_resolved": "0.65 eV"}}, "failed": {"barrier for electrons": "an error in a change of 1.63 eV, against a bar of 0.50 and 1.60 for predicting no change"}}, "known_limit": "Against 12 measured cases on GaN and SiC, ten of this method's conduction edges were within about 0.8 eV, as often high as low. MgO's was about 3 eV too low, and that of an oxide of Al and Ti 1.5 eV too high. So a change in the barrier for electrons between insulators was no better than predicting none.", "caveats": ["By our own rule, a cell is partly crystallised if its cations' strongest Bragg peak is over half a perfect crystal's. Glassy ones have 0.15 to 0.4 of it, and some lie between.", "The hybrid's gaps of these glasses can miss those of real films by about 2 eV either way. Silica's is 9.9 eV against a measured 8.9 (Afanas'ev and Stesmans, 2000), and MgO's barriers on GaN are 2.3 eV for holes and 0.1 for electrons, against a measured 1.2 and 2.8 (Supardan and colleagues, 2019)."], "quench_ps": 13.8, "partly_crystallised": false, "gap_ev": {"r2scan": 1.665, "hse06": 2.394, "dielectric_dependent_pbe0": 3.319, "dielectric_dependent_pbe0_with_vibrations": 3.218}, "cations": {"Al": {"anions_around": 3.923, "median_bond_angstrom": 1.821}, "Ba": {"anions_around": 5.346, "median_bond_angstrom": 2.76}}, "largest_force_left_ev_angstrom": 0.044, "structure_from_learned_potential": {"lattice_angstrom": [[12.637, 0.0, 0.0], [0.0, 12.637, 0.0], [0.0, 0.0, 12.637]], "sites_fractional": [["Ba", 0.939, 0.2945, 0.1468], ["Al", 0.893, 0.1836, 0.3747], ["Ba", 0.2153, 0.1671, 0.3032], ["N", 0.0679, 0.9443, 0.277], ["Al", 0.2231, 0.0587, 0.7972], ["O", 0.6782, 0.2434, 0.7184], ["Al", 0.901, 0.6455, 0.7831], ["Ba", 0.1971, 0.2707, 0.9803], ["N", 0.5887, 0.2101, 0.9445], ["O", 0.6727, 0.3916, 0.461], ["O", 0.8894, 0.6504, 0.9188], ["Al", 0.3224, 0.3167, 0.7317], ["O", 0.8471, 0.5224, 0.7334], ["O", 0.897, 0.6899, 0.3816], ["O", 0.8235, 0.7013, 0.1183], ["O", 0.0568, 0.4242, 0.0499], ["Ba", 0.8617, 0.4025, 0.5382], ["Ba", 0.6714, 0.7365, 0.9068], ["Al", 0.7089, 0.0794, 0.2799], ["Ba", 0.5519, 0.6965, 0.5517], ["Al", 0.2943, 0.1977, 0.5647], ["Al", 0.5983, 0.4792, 0.3769], ["O", 0.4163, 0.6207, 0.2209], ["N", 0.1028, 0.0135, 0.7216], ["Ba", 0.2988, 0.6726, 0.0572], ["N", 0.5254, 0.0646, 0.7535], ["N", 0.2331, 0.4161, 0.7901], ["Al", 0.1996, 0.477, 0.2916], ["Al", 0.5708, 0.1978, 0.798], ["O", 0.751, 0.6057, 0.5414], ["N", 0.4621, 0.3092, 0.788], ["Ba", 0.7444, 0.9848, 0.0243], ["N", 0.283, 0.1708, 0.7149], ["O", 0.876, 0.9249, 0.616], ["Ba", 0.5293, 0.9864, 0.4413], ["Ba", 0.5376, 0.3, 0.5709], ["O", 0.3116, 0.8452, 0.1375], ["Al", 0.7809, 0.6113, 0.4084], ["O", 0.4087, 0.1171, 0.55], ["Al", 0.6902, 0.2944, 0.353], ["Al", 0.4764, 0.3117, 0.9394], ["O", 0.0427, 0.1168, 0.1172], ["N", 0.313, 0.9512, 0.7421], ["Ba", 0.0687, 0.2069, 0.6537], ["N", 0.8019, 0.7314, 0.7204], ["Ba", 0.1928, 0.5557, 0.6158], ["Al", 0.3991, 0.8366, 0.7145], ["O", 0.6834, 0.139, 0.15], ["O", 0.9339, 0.8598, 0.0106], ["O", 0.2633, 0.545, 0.4007], ["O", 0.6199, 0.5762, 0.7311], ["Al", 0.3391, 0.4196, 0.4422], ["Ba", 0.7499, 0.1008, 0.5928], ["O", 0.726, 0.9284, 0.8011], ["O", 0.0201, 0.5454, 0.5049], ["O", 0.2334, 0.5051, 0.1566], ["O", 0.0262, 0.1784, 0.3257], ["O", 0.6539, 0.948, 0.2758], ["N", 0.4635, 0.495, 0.4222], ["O", 0.1843, 0.1494, 0.4984], ["Ba", 0.1264, 0.9361, 0.0648], ["Al", 0.9372, 0.7172, 0.0355], ["Ba", 0.8532, 0.8453, 0.2574], ["O", 0.3806, 0.2679, 0.0317], ["Al", 0.1957, 0.9244, 0.6553], ["Al", 0.3917, 0.612, 0.3588], ["Al", 0.3981, 0.0659, 0.6839], ["N", 0.1869, 0.8405, 0.5412], ["O", 0.2295, 0.0714, 0.9329], ["O", 0.0304, 0.6739, 0.7431], ["Ba", 0.7153, 0.398, 0.8553], ["O", 0.4292, 0.8815, 0.5836], ["O", 0.507, 0.4475, 0.9702], ["Al", 0.976, 0.5592, 0.3733], ["Ba", 0.5144, 0.8063, 0.2019], ["Al", 0.7438, 0.604, 0.6778], ["Ba", 0.0749, 0.5227, 0.8844], ["O", 0.9119, 0.1893, 0.5157], ["N", 0.6538, 0.1594, 0.3949], ["O", 0.8275, 0.2952, 0.3284], ["Ba", 0.437, 0.5266, 0.8044], ["N", 0.0757, 0.6649, 0.0646], ["N", 0.0616, 0.5129, 0.2726], ["O", 0.6484, 0.9002, 0.6145], ["O", 0.6186, 0.3883, 0.2688], ["N", 0.3196, 0.343, 0.5666], ["Al", 0.6774, 0.2397, 0.0554], ["Al", 0.0909, 0.5347, 0.1312], ["Al", 0.769, 0.8626, 0.6767], ["Ba", 0.4354, 0.4184, 0.1681], ["N", 0.3896, 0.7446, 0.4138], ["O", 0.8494, 0.4999, 0.3643], ["O", 0.2758, 0.3598, 0.3266], ["O", 0.5855, 0.8793, 0.0237], ["N", 0.7684, 0.3451, 0.0432], ["O", 0.6568, 0.6067, 0.3473], ["Al", 0.9947, 0.0643, 0.2387], ["Al", 0.5942, 0.9388, 0.7444], ["N", 0.8562, 0.0643, 0.2933], ["Ba", 0.98, 0.7431, 0.5607], ["Al", 0.3263, 0.7941, 0.532], ["Ba", 0.1931, 0.7859, 0.3006], ["Ba", 0.0342, 0.0022, 0.475], ["Ba", 0.7667, 0.5111, 0.1667], ["Ba", 0.4392, 0.0294, 0.9718], ["Ba", 0.9677, 0.8877, 0.8151], ["O", 0.5154, 0.8294, 0.7883], ["O", 0.3499, 0.7136, 0.662]]}, "structure_after_r2scan": {"lattice_angstrom": [[12.962, 0.038, 0.32], [0.038, 11.986, 0.337], [0.32, 0.337, 12.819]], "sites_fractional": [["Ba", 0.9251, 0.2695, 0.1096], ["Al", 0.891, 0.191, 0.3526], ["Ba", 0.2115, 0.2098, 0.277], ["N", 0.0716, 0.9405, 0.2905], ["Al", 0.2216, 0.0396, 0.7903], ["O", 0.6602, 0.2332, 0.7171], ["Al", 0.898, 0.6296, 0.7834], ["Ba", 0.1908, 0.2714, 0.9832], ["N", 0.5765, 0.2044, 0.9449], ["O", 0.6774, 0.3802, 0.4508], ["O", 0.8892, 0.6414, 0.9182], ["Al", 0.3172, 0.2985, 0.7326], ["O", 0.8421, 0.5052, 0.7353], ["O", 0.9022, 0.6922, 0.3929], ["O", 0.782, 0.7098, 0.0989], ["O", 0.0611, 0.4349, 0.0817], ["Ba", 0.8565, 0.3866, 0.5518], ["Ba", 0.662, 0.696, 0.914], ["Al", 0.726, 0.0698, 0.2641], ["Ba", 0.5593, 0.7054, 0.5606], ["Al", 0.3132, 0.2012, 0.5478], ["Al", 0.6045, 0.4827, 0.376], ["O", 0.4341, 0.6378, 0.236], ["N", 0.1021, 0.0158, 0.7117], ["Ba", 0.3691, 0.7173, 0.0609], ["N", 0.5066, 0.0487, 0.7623], ["N", 0.2029, 0.3762, 0.7831], ["Al", 0.2243, 0.5149, 0.2941], ["Al", 0.5542, 0.1847, 0.8021], ["O", 0.7485, 0.5945, 0.5428], ["N", 0.4447, 0.3011, 0.797], ["Ba", 0.7162, 0.9495, 0.0218], ["N", 0.294, 0.1462, 0.6933], ["O", 0.859, 0.9374, 0.6327], ["Ba", 0.5123, 0.997, 0.4025], ["Ba", 0.5371, 0.3319, 0.5871], ["O", 0.2986, 0.8862, 0.1179], ["Al", 0.7933, 0.6027, 0.4134], ["O", 0.4392, 0.1372, 0.538], ["Al", 0.6898, 0.2909, 0.3395], ["Al", 0.4642, 0.3083, 0.9433], ["O", 0.0673, 0.1193, 0.1162], ["N", 0.2633, 0.8856, 0.7869], ["Ba", 0.0996, 0.2381, 0.6599], ["N", 0.8014, 0.7208, 0.7217], ["Ba", 0.1808, 0.5583, 0.6206], ["Al", 0.3786, 0.8228, 0.7315], ["O", 0.6897, 0.1192, 0.134], ["O", 0.9093, 0.8721, 0.0017], ["O", 0.2816, 0.574, 0.4077], ["O", 0.6193, 0.5606, 0.7261], ["Al", 0.3503, 0.4387, 0.4466], ["Ba", 0.7288, 0.0977, 0.5695], ["O", 0.6997, 0.9048, 0.8152], ["O", 0.0173, 0.5365, 0.5234], ["O", 0.2399, 0.5522, 0.1558], ["O", 0.0271, 0.1908, 0.3162], ["O", 0.679, 0.93, 0.2709], ["N", 0.4778, 0.5126, 0.4357], ["O", 0.2148, 0.1623, 0.4712], ["Ba", 0.1197, 0.9273, 0.0488], ["Al", 0.9081, 0.7231, 0.0303], ["Ba", 0.8888, 0.8437, 0.2471], ["O", 0.3727, 0.2629, 0.0442], ["Al", 0.1788, 0.8931, 0.674], ["Al", 0.4095, 0.6389, 0.3724], ["Al", 0.4127, 0.0576, 0.6604], ["N", 0.1874, 0.8273, 0.5505], ["O", 0.2232, 0.0783, 0.9183], ["O", 0.0255, 0.6629, 0.7423], ["Ba", 0.7005, 0.3882, 0.8488], ["O", 0.4006, 0.9163, 0.6122], ["O", 0.4933, 0.4535, 0.9611], ["Al", 0.9881, 0.5595, 0.3917], ["Ba", 0.6027, 0.7575, 0.2147], ["Al", 0.7449, 0.5945, 0.6775], ["Ba", 0.0923, 0.5631, 0.9143], ["O", 0.8936, 0.1894, 0.4908], ["N", 0.659, 0.1459, 0.3709], ["O", 0.82, 0.2994, 0.2897], ["Ba", 0.4308, 0.5325, 0.7926], ["N", 0.0327, 0.68, 0.0835], ["N", 0.0889, 0.5475, 0.2961], ["O", 0.6395, 0.8901, 0.6278], ["O", 0.616, 0.3975, 0.2658], ["N", 0.324, 0.3532, 0.5698], ["Al", 0.668, 0.2299, 0.0463], ["Al", 0.0911, 0.5573, 0.1522], ["Al", 0.7568, 0.8593, 0.6906], ["Ba", 0.4455, 0.4281, 0.1645], ["N", 0.4136, 0.7774, 0.4255], ["O", 0.8703, 0.4897, 0.377], ["O", 0.3002, 0.39, 0.3261], ["O", 0.5541, 0.8215, 0.0297], ["N", 0.7531, 0.346, 0.034], ["O", 0.6807, 0.6052, 0.344], ["Al", 0.0117, 0.0672, 0.2393], ["Al", 0.5765, 0.9184, 0.7557], ["N", 0.8692, 0.0696, 0.2687], ["Ba", 0.9718, 0.7548, 0.5616], ["Al", 0.3289, 0.8041, 0.5395], ["Ba", 0.2077, 0.7982, 0.3032], ["Ba", 0.0544, 0.0311, 0.4833], ["Ba", 0.7948, 0.4958, 0.171], ["Ba", 0.4071, 0.0266, 0.9885], ["Ba", 0.9514, 0.9028, 0.8098], ["O", 0.4973, 0.7985, 0.7892], ["O", 0.3594, 0.7049, 0.6531]]}, "run_times": ["r²SCAN and HSE06 on the channel's crystal in our DFT code (4 atoms): 11 s on 16 vCPUs (Intel Xeon).", "melt, quench and vibrations of the glass with PET-MAD, 6 runs (108 atoms): 1,152 to 2,392 s each on 4 vCPUs (AMD EPYC, Intel Xeon).", "r²SCAN relaxation of the glass in our DFT code, 6 runs (108 atoms): 239 to 1,113 s each on 16 vCPUs (AMD EPYC, Intel Xeon).", "levels of the glass in our DFT code, once with HSE06 and twice with dielectric-dependent PBE0, 6 runs (108 atoms): 240 to 511 s each on 16 vCPUs (AMD EPYC, Intel Xeon).", "melt and quench of the insulator on the channel with PET-MAD, 10 runs (293 atoms): 1,005 to 2,079 s each on 16 vCPUs (AMD EPYC, Intel Xeon).", "r²SCAN relaxation of the stack in our DFT code, 10 runs (383 atoms): 418 to 1,424 s each on 16 vCPUs (AMD EPYC, Intel Xeon)."]}